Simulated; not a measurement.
{"material": "amorphous B₂O₃ on SiGe", "family": "amorphous insulators on silicon, germanium and other cubic channels", "design": {"channel": "SiGe", "host": "B", "guest": null, "share": 0.3, "nitrogen": 0}, "what": "one periodic stack of amorphous B₂O₃ and SiGe(001), with two interfaces", "formula": "B60Ge44O106Si44", "method": "A stack is periodic, with two abrupt interfaces on SiGe(001), and has no native oxide, interlayer, hydrogen or fixed charge. The insulator has just enough extra anions to take the electrons of the faces' cut bonds. The channel is an unstrained, ordered cell of eight atoms, and not a random alloy. The insulator was melted and quenched between the faces by the learned potential PET-MAD, with every mass set to 25 u, under restraints that keep the channel whole, its back bonds free of anions, the anions apart and the film unpolarised. Then r²SCAN relaxed it for up to about eight steps at one k-point, with the channel's inner planes held, and lined up the two sides by the potentials at their atoms. The insulator's edges are medians over 6 cells of the glass alone, which PET-MAD quenched and r²SCAN relaxed. They are from PBE0 with 1/ε∞ of exact exchange, in one snapshot of PET-MAD's zero-point and 300 K vibrations. The channel's edges are HSE06's at r²SCAN's lattice, with the valence edge raised as spin–orbit coupling raises r²SCAN's. The code is our DFT code, but for the channel's lattice and spin–orbit shift and the glass's ε∞, which are VASP's.", "check_against_measurements": {"summary": "This method failed its check, against internal photoemission from one group on 12 channels and photoemission from seven groups on silicon. Between channels, a change in the insulator's conduction edge over the channel's valence edge was 0.68 eV off (root mean square), where 0.5 was allowed and predicting no change gives 0.70. A change of insulator was 0.69 eV off for electrons, against 0.64, and 0.87 for holes, against 0.92. Without silica, both were about twice as far off as predicting no change. Against internal photoemission, the conduction edges of insulators other than silica lay 0.5 eV too low on silicon, on average, and 0.5 eV too high on germanium. Barriers for holes were 0.7 eV too high on average, and Al₂O₃'s and HfO₂'s on silicon 0.9 to 2.3 eV too high. Nine of the alloy channels weren't compared, SiGe among them. The channel's gap, which the barrier for electrons subtracts, is unchecked, as are the density, the permittivity and the bonds.", "properties": {}}, "caveats": ["The potential feels no long-range field, and it sets where the ions near the interface end up, and so the interface's dipole. Melting eight pairs again in r²SCAN moved their mean barriers by up to 0.7 eV, and the standard errors leave that out.", "A stack has a gap if r²SCAN gives it over 0.3 eV at its one k-point. The others are averaged in, and the mean is unsound if they are the majority.", "By our own rule, a cell is partly crystallised if its cations' strongest Bragg peak is over half a perfect crystal's. Glassy ones have 0.15 to 0.4 of it, and some lie between.", "The hybrid's gaps of these glasses can miss those of real films by about 2 eV either way. Silica's is 9.9 eV against a measured 8.9 (Afanas'ev and Stesmans, 2000)."], "this_stack": {"electron_barrier_ev": 4.47, "hole_barrier_ev": 5.033, "r2scan_gap_at_one_k_point_ev": 0.828}, "mean_of_all_stacks": {"electron_barrier_ev": 4.162, "hole_barrier_ev": 5.341, "percent_with_a_gap": 90.0}, "partly_crystallised": false, "strongest_bragg_peak_of_the_cations": 0.16, "mean_atom_of_the_channel_faces": {"bonds_to_insulator_anions": 1.875, "bonds_to_insulator_cations": 0.0, "bonds_along_the_face": 0.0, "share_with_under_four_bonds": 0.125}, "largest_force_left_ev_angstrom": 0.077, "quench_ps": 13.8, "structure_from_learned_potential": {"lattice_angstrom": [[11.106, 0.0, 0.0], [0.0, 11.106, 0.0], [0.0, 0.0, 33.926]], "sites_fractional": [["Si", 0.9951, 0.9869, 0.4052], ["Ge", 0.2807, 0.264, 0.4067], ["Si", 0.0027, 0.4941, 0.4072], ["Ge", 0.2568, 0.8088, 0.4074], ["Si", 0.541, 0.0164, 0.4123], ["Ge", 0.7461, 0.2332, 0.4045], ["Si", 0.4413, 0.5052, 0.4242], ["Ge", 0.7394, 0.7371, 0.4178], ["Si", 0.1241, 0.3686, 0.3684], ["Ge", 0.3976, 0.1204, 0.3685], ["Si", 0.1113, 0.8764, 0.362], ["Ge", 0.3758, 0.6436, 0.3735], ["Si", 0.63, 0.3815, 0.37], ["Ge", 0.8844, 0.1206, 0.3657], ["Si", 0.6324, 0.8676, 0.3706], ["Ge", 0.8772, 0.6324, 0.3707], ["Si", 0.0059, 0.2488, 0.3267], ["Ge", 0.2508, 0.006, 0.3277], ["Si", 0.9982, 0.7438, 0.3255], ["Ge", 0.2482, 0.5074, 0.33], ["Si", 0.5078, 0.2546, 0.3275], ["Ge", 0.7465, 0.998, 0.3275], ["Si", 0.5062, 0.7503, 0.329], ["Ge", 0.7511, 0.5055, 0.3283], ["Si", 0.1223, 0.125, 0.2864], ["Ge", 0.3778, 0.375, 0.2864], ["Si", 0.1223, 0.625, 0.2864], ["Ge", 0.3778, 0.875, 0.2864], ["Si", 0.6223, 0.125, 0.2864], ["Ge", 0.8778, 0.375, 0.2864], ["Si", 0.6223, 0.625, 0.2864], ["Ge", 0.8778, 0.875, 0.2864], ["Si", 0.0027, 0.0, 0.2455], ["Ge", 0.2472, 0.25, 0.2455], ["Si", 0.0027, 0.5, 0.2455], ["Ge", 0.2472, 0.75, 0.2455], ["Si", 0.5027, 0.0, 0.2455], ["Ge", 0.7472, 0.25, 0.2455], ["Si", 0.5027, 0.5, 0.2455], ["Ge", 0.7472, 0.75, 0.2455], ["Si", 0.1223, 0.375, 0.2046], ["Ge", 0.3778, 0.125, 0.2046], ["Si", 0.1223, 0.875, 0.2046], ["Ge", 0.3778, 0.625, 0.2046], ["Si", 0.6223, 0.375, 0.2046], ["Ge", 0.8778, 0.125, 0.2046], ["Si", 0.6223, 0.875, 0.2046], ["Ge", 0.8778, 0.625, 0.2046], ["Si", 0.0027, 0.25, 0.1637], ["Ge", 0.2472, 0.0, 0.1637], ["Si", 0.0027, 0.75, 0.1637], ["Ge", 0.2472, 0.5, 0.1637], ["Si", 0.5027, 0.25, 0.1637], ["Ge", 0.7472, 0.0, 0.1637], ["Si", 0.5027, 0.75, 0.1637], ["Ge", 0.7472, 0.5, 0.1637], ["Si", 0.1223, 0.125, 0.1228], ["Ge", 0.3778, 0.375, 0.1228], ["Si", 0.1223, 0.625, 0.1228], ["Ge", 0.3778, 0.875, 0.1228], ["Si", 0.6223, 0.125, 0.1228], ["Ge", 0.8778, 0.375, 0.1228], ["Si", 0.6223, 0.625, 0.1228], ["Ge", 0.8778, 0.875, 0.1228], ["Si", 0.0015, 0.0014, 0.0823], ["Ge", 0.251, 0.2496, 0.0822], ["Si", 0.0024, 0.4997, 0.083], ["Ge", 0.2487, 0.7486, 0.0817], ["Si", 0.5021, 0.0025, 0.0832], ["Ge", 0.7492, 0.2482, 0.0817], ["Si", 0.5008, 0.5012, 0.081], ["Ge", 0.7486, 0.7473, 0.0812], ["Si", 0.1285, 0.3799, 0.0442], ["Ge", 0.3809, 0.1272, 0.042], ["Si", 0.1193, 0.8757, 0.043], ["Ge", 0.385, 0.6322, 0.0391], ["Si", 0.6179, 0.369, 0.0423], ["Ge", 0.8832, 0.1265, 0.0409], ["Si", 0.6246, 0.8803, 0.0436], ["Ge", 0.8788, 0.6188, 0.0413], ["Si", 0.0139, 0.2559, 0.004], ["Ge", 0.2602, 0.9889, 0.0036], ["Si", 0.0166, 0.734, 0.004], ["Ge", 0.228, 0.5269, 0.0018], ["Si", 0.5249, 0.2233, 0.0008], ["Ge", 0.7417, 0.0095, 0.9998], ["Si", 0.4819, 0.7902, 0.002], ["Ge", 0.7363, 0.5002, 0.0018], ["B", 0.714, 0.4133, 0.523], ["O", 0.8654, 0.2056, 0.6676], ["B", 0.374, 0.7298, 0.8941], ["O", 0.9035, 0.5718, 0.7179], ["O", 0.4109, 0.77, 0.7881], ["O", 0.212, 0.497, 0.8871], ["O", 0.6264, 0.3304, 0.5154], ["O", 0.6492, 0.0812, 0.6355], ["B", 0.6415, 0.209, 0.522], ["B", 0.1628, 0.9807, 0.59], ["B", 0.0711, 0.8691, 0.7043], ["B", 0.1233, 0.0275, 0.8792], ["B", 0.3478, 0.1024, 0.5964], ["B", 0.6806, 0.1028, 0.8115], ["B", 0.8304, 0.3477, 0.8272], ["O", 0.9256, 0.8288, 0.5596], ["O", 0.9042, 0.8957, 0.7803], ["B", 0.8173, 0.1265, 0.5669], ["B", 0.7911, 0.5817, 0.5574], ["B", 0.2438, 0.4697, 0.8496], ["O", 0.3094, 0.2038, 0.6159], ["O", 0.5197, 0.9706, 0.4574], ["B", 0.9627, 0.7994, 0.7656], ["O", 0.4228, 0.3582, 0.8996], ["O", 0.0897, 0.0578, 0.4332], ["O", 0.4505, 0.618, 0.6099], ["O", 0.6295, 0.4847, 0.6476], ["O", 0.2281, 0.0309, 0.9558], ["B", 0.151, 0.5098, 0.785], ["O", 0.2545, 0.4727, 0.9541], ["O", 0.3407, 0.6381, 0.9195], ["O", 0.9387, 0.6842, 0.777], ["B", 0.3287, 0.621, 0.6134], ["B", 0.4205, 0.8907, 0.7978], ["O", 0.4538, 0.9999, 0.6984], ["B", 0.8421, 0.6494, 0.6942], ["O", 0.9081, 0.9053, 0.4353], ["O", 0.7052, 0.4937, 0.5531], ["O", 0.4956, 0.7485, 0.499], ["O", 0.2678, 0.0318, 0.5772], ["O", 0.7844, 0.2687, 0.4541], ["B", 0.4683, 0.9338, 0.732], ["O", 0.5176, 0.1677, 0.9024], ["B", 0.3906, 0.2771, 0.6352], ["O", 0.76, 0.4359, 0.954], ["B", 0.4244, 0.6492, 0.496], ["B", 0.4507, 0.3983, 0.8624], ["B", 0.8474, 0.7839, 0.5324], ["B", 0.1052, 0.7815, 0.5054], ["B", 0.8236, 0.9349, 0.8074], ["O", 0.5097, 0.2413, 0.638], ["O", 0.7308, 0.0038, 0.7939], ["O", 0.1528, 0.4661, 0.8226], ["B", 0.8594, 0.8697, 0.6809], ["B", 0.6563, 0.4792, 0.8462], ["B", 0.6661, 0.9647, 0.6487], ["O", 0.449, 0.975, 0.7692], ["O", 0.3596, 0.3864, 0.4284], ["B", 0.624, 0.1555, 0.8824], ["O", 0.2542, 0.5612, 0.7714], ["B", 0.31, 0.4792, 0.6688], ["B", 0.4719, 0.2664, 0.921], ["B", 0.9648, 0.5876, 0.7527], ["O", 0.9416, 0.791, 0.9675], ["O", 0.8161, 0.4257, 0.4997], ["O", 0.5695, 0.3918, 0.8508], ["O", 0.049, 0.5056, 0.7629], ["O", 0.2628, 0.1642, 0.4481], ["O", 0.5335, 0.7688, 0.9573], ["O", 0.5286, 0.7727, 0.5679], ["B", 0.833, 0.2359, 0.63], ["B", 0.6972, 0.3833, 0.6549], ["B", 0.8398, 0.3727, 0.4643], ["O", 0.8155, 0.2054, 0.7344], ["B", 0.9518, 0.9514, 0.5604], ["O", 0.6353, 0.6169, 0.9875], ["B", 0.2334, 0.8959, 0.6549], ["O", 0.3333, 0.627, 0.5223], ["B", 0.9498, 0.4857, 0.6012], ["B", 0.9335, 0.8753, 0.4742], ["B", 0.3206, 0.5533, 0.7381], ["O", 0.4951, 0.8138, 0.726], ["O", 0.6422, 0.1189, 0.4159], ["O", 0.8343, 0.9157, 0.8471], ["O", 0.8592, 0.025, 0.5488], ["O", 0.8961, 0.3073, 0.919], ["O", 0.189, 0.8771, 0.6917], ["O", 0.11, 0.5664, 0.4301], ["O", 0.8293, 0.7697, 0.7031], ["O", 0.5637, 0.934, 0.5252], ["O", 0.0474, 0.8813, 0.4901], ["O", 0.2209, 0.734, 0.4525], ["B", 0.5434, 0.1318, 0.623], ["O", 0.3624, 0.4449, 0.8393], ["B", 0.5425, 0.6868, 0.5961], ["O", 0.2835, 0.9555, 0.4307], ["O", 0.2901, 0.4767, 0.7085], ["O", 0.0098, 0.4158, 0.6206], ["O", 0.2975, 0.8227, 0.887], ["O", 0.776, 0.6865, 0.5377], ["O", 0.4505, 0.5689, 0.4665], ["O", 0.5766, 0.1311, 0.4994], ["B", 0.2712, 0.5362, 0.92], ["O", 0.6333, 0.6266, 0.9164], ["O", 0.6269, 0.0967, 0.8476], ["O", 0.9061, 0.8999, 0.9106], ["O", 0.4667, 0.2788, 0.9611], ["O", 0.8936, 0.5659, 0.5796], ["B", 0.7849, 0.2499, 0.77], ["O", 0.0951, 0.1869, 0.9734], ["O", 0.4002, 0.9292, 0.8347], ["O", 0.4229, 0.6214, 0.7355], ["O", 0.0203, 0.9866, 0.9646], ["O", 0.9274, 0.3616, 0.9856], ["O", 0.715, 0.3411, 0.6922], ["O", 0.9196, 0.4257, 0.4391], ["O", 0.6278, 0.1251, 0.9927], ["O", 0.4681, 0.0717, 0.5976], ["O", 0.087, 0.1018, 0.9082], ["B", 0.9603, 0.8976, 0.9465], ["O", 0.7543, 0.3298, 0.6235], ["B", 0.1079, 0.0787, 0.9489], ["O", 0.8386, 0.8331, 0.495], ["O", 0.7801, 0.9327, 0.6583], ["O", 0.3558, 0.3809, 0.6509], ["B", 0.8602, 0.3666, 0.9516], ["B", 0.9294, 0.9266, 0.8721], ["B", 0.313, 0.922, 0.8628], ["O", 0.8745, 0.1672, 0.5996], ["O", 0.7163, 0.1798, 0.5524], ["O", 0.568, 0.8898, 0.651], ["O", 0.6874, 0.2099, 0.792], ["O", 0.0652, 0.6678, 0.4914], ["O", 0.3726, 0.8797, 0.9944], ["B", 0.1311, 0.6512, 0.4577], ["B", 0.2134, 0.0548, 0.4382], ["O", 0.7971, 0.6072, 0.6595], ["O", 0.8641, 0.2578, 0.8523], ["O", 0.7729, 0.4488, 0.8405], ["O", 0.0609, 0.9966, 0.5686], ["O", 0.2406, 0.0185, 0.8676], ["B", 0.6035, 0.6689, 0.9525], ["O", 0.6255, 0.5982, 0.8482], ["O", 0.4846, 0.728, 0.8769], ["B", 0.5291, 0.8172, 0.5308], ["O", 0.5733, 0.4652, 0.4064], ["B", 0.4429, 0.7321, 0.751], ["O", 0.2541, 0.6725, 0.5861], ["B", 0.5803, 0.6531, 0.8807], ["B", 0.689, 0.5893, 0.6408], ["B", 0.2626, 0.6951, 0.5471], ["O", 0.3552, 0.885, 0.6477], ["B", 0.5547, 0.0113, 0.494], ["O", 0.1559, 0.9202, 0.6249], ["B", 0.8276, 0.2537, 0.8908], ["O", 0.7245, 0.1972, 0.9021], ["O", 0.1916, 0.7887, 0.5331], ["B", 0.8001, 0.2521, 0.6979], ["O", 0.0402, 0.9595, 0.8585], ["O", 0.0582, 0.8174, 0.7403], ["B", 0.458, 0.9225, 0.6657], ["O", 0.1178, 0.6393, 0.9893], ["O", 0.6538, 0.6721, 0.6131], ["O", 0.9766, 0.9077, 0.6815], ["O", 0.2779, 0.578, 0.6471], ["O", 0.8544, 0.3355, 0.7878]]}, "structure_after_r2scan": {"lattice_angstrom": [[11.106, 0.0, 0.0], [0.0, 11.106, 0.0], [0.0, 0.0, 33.926]], "sites_fractional": [["Si", 0.9965, 0.9861, 0.4036], ["Ge", 0.2768, 0.259, 0.4061], ["Si", 0.998, 0.4892, 0.4069], ["Ge", 0.2517, 0.8027, 0.4061], ["Si", 0.5398, 0.0103, 0.4104], ["Ge", 0.7414, 0.2285, 0.4034], ["Si", 0.4367, 0.5013, 0.4227], ["Ge", 0.7166, 0.7102, 0.4153], ["Si", 0.1197, 0.3632, 0.3686], ["Ge", 0.3964, 0.1188, 0.3681], ["Si", 0.1097, 0.8732, 0.3609], ["Ge", 0.3737, 0.6419, 0.3729], ["Si", 0.6287, 0.3767, 0.369], ["Ge", 0.8829, 0.1192, 0.3653], ["Si", 0.6311, 0.8623, 0.3703], ["Ge", 0.877, 0.6297, 0.371], ["Si", 0.0034, 0.2471, 0.3258], ["Ge", 0.2504, 0.0043, 0.3272], ["Si", 0.9948, 0.7411, 0.3249], ["Ge", 0.245, 0.5042, 0.3302], ["Si", 0.5066, 0.2526, 0.3269], ["Ge", 0.7441, 0.9946, 0.3272], ["Si", 0.5042, 0.7492, 0.3282], ["Ge", 0.7493, 0.5031, 0.328], ["Si", 0.1223, 0.125, 0.2864], ["Ge", 0.3778, 0.375, 0.2864], ["Si", 0.1223, 0.625, 0.2864], ["Ge", 0.3778, 0.875, 0.2864], ["Si", 0.6223, 0.125, 0.2864], ["Ge", 0.8778, 0.375, 0.2864], ["Si", 0.6223, 0.625, 0.2864], ["Ge", 0.8778, 0.875, 0.2864], ["Si", 0.0027, 0.0, 0.2455], ["Ge", 0.2472, 0.25, 0.2455], ["Si", 0.0027, 0.5, 0.2455], ["Ge", 0.2472, 0.75, 0.2455], ["Si", 0.5027, 0.0, 0.2455], ["Ge", 0.7472, 0.25, 0.2455], ["Si", 0.5027, 0.5, 0.2455], ["Ge", 0.7472, 0.75, 0.2455], ["Si", 0.1223, 0.375, 0.2046], ["Ge", 0.3778, 0.125, 0.2046], ["Si", 0.1223, 0.875, 0.2046], ["Ge", 0.3778, 0.625, 0.2046], ["Si", 0.6223, 0.375, 0.2046], ["Ge", 0.8778, 0.125, 0.2046], ["Si", 0.6223, 0.875, 0.2046], ["Ge", 0.8778, 0.625, 0.2046], ["Si", 0.0027, 0.25, 0.1637], ["Ge", 0.2472, 0.0, 0.1637], ["Si", 0.0027, 0.75, 0.1637], ["Ge", 0.2472, 0.5, 0.1637], ["Si", 0.5027, 0.25, 0.1637], ["Ge", 0.7472, 0.0, 0.1637], ["Si", 0.5027, 0.75, 0.1637], ["Ge", 0.7472, 0.5, 0.1637], ["Si", 0.1223, 0.125, 0.1228], ["Ge", 0.3778, 0.375, 0.1228], ["Si", 0.1223, 0.625, 0.1228], ["Ge", 0.3778, 0.875, 0.1228], ["Si", 0.6223, 0.125, 0.1228], ["Ge", 0.8778, 0.375, 0.1228], ["Si", 0.6223, 0.625, 0.1228], ["Ge", 0.8778, 0.875, 0.1228], ["Si", 0.0002, 0.0028, 0.0824], ["Ge", 0.2489, 0.2513, 0.0818], ["Si", 0.9991, 0.5013, 0.0829], ["Ge", 0.2471, 0.7498, 0.0819], ["Si", 0.4972, 0.0063, 0.0822], ["Ge", 0.7447, 0.2515, 0.0821], ["Si", 0.4992, 0.5026, 0.0809], ["Ge", 0.7483, 0.7462, 0.0812], ["Si", 0.1254, 0.3831, 0.0436], ["Ge", 0.3728, 0.1274, 0.0389], ["Si", 0.1153, 0.8745, 0.0432], ["Ge", 0.3821, 0.6322, 0.0383], ["Si", 0.615, 0.3708, 0.0412], ["Ge", 0.8913, 0.1397, 0.0405], ["Si", 0.6155, 0.8723, 0.0432], ["Ge", 0.8754, 0.6172, 0.0398], ["Si", 0.017, 0.2669, 0.9999], ["Ge", 0.2512, 0.9834, 0.0021], ["Si", 0.0143, 0.7338, 0.004], ["Ge", 0.2234, 0.5288, 0.0016], ["Si", 0.5196, 0.2283, 0.0001], ["Ge", 0.7237, 0.0329, 0.0142], ["Si", 0.4733, 0.7883, 0.9999], ["Ge", 0.7336, 0.4973, 0.9997], ["B", 0.6868, 0.4128, 0.5182], ["O", 0.8306, 0.1759, 0.6642], ["B", 0.35, 0.7288, 0.8932], ["O", 0.8544, 0.5575, 0.724], ["O", 0.3462, 0.7698, 0.787], ["O", 0.1882, 0.4917, 0.888], ["O", 0.6037, 0.3268, 0.5093], ["O", 0.6094, 0.0708, 0.6438], ["B", 0.6276, 0.207, 0.5157], ["B", 0.1279, 0.9855, 0.5919], ["B", 0.0354, 0.8469, 0.7033], ["B", 0.0971, 0.028, 0.8806], ["B", 0.3061, 0.1219, 0.6079], ["B", 0.6433, 0.0746, 0.8126], ["B", 0.7802, 0.3441, 0.8121], ["O", 0.9059, 0.8206, 0.5542], ["O", 0.8816, 0.888, 0.7828], ["B", 0.7987, 0.1112, 0.5592], ["B", 0.7574, 0.5783, 0.5535], ["B", 0.2078, 0.4477, 0.8514], ["O", 0.2818, 0.2297, 0.6258], ["O", 0.5178, 0.9587, 0.4552], ["B", 0.9339, 0.7895, 0.7673], ["O", 0.4124, 0.3665, 0.899], ["O", 0.0932, 0.0562, 0.431], ["O", 0.4334, 0.6329, 0.6175], ["O", 0.6233, 0.4711, 0.6377], ["O", 0.2042, 0.0088, 0.954], ["B", 0.089, 0.4841, 0.7915], ["O", 0.2442, 0.4683, 0.9541], ["O", 0.317, 0.6364, 0.918], ["O", 0.9064, 0.6769, 0.7803], ["B", 0.3116, 0.6235, 0.6152], ["B", 0.372, 0.889, 0.7956], ["O", 0.4072, 0.9853, 0.6944], ["B", 0.8035, 0.6384, 0.6987], ["O", 0.909, 0.9063, 0.433], ["O", 0.6693, 0.4934, 0.5479], ["O", 0.4931, 0.74, 0.4989], ["O", 0.2209, 0.0636, 0.5871], ["O", 0.781, 0.2659, 0.4529], ["B", 0.4141, 0.9218, 0.7287], ["O", 0.497, 0.1719, 0.9015], ["B", 0.3712, 0.2917, 0.6453], ["O", 0.7556, 0.433, 0.9517], ["B", 0.4213, 0.6415, 0.495], ["B", 0.4221, 0.3919, 0.8595], ["B", 0.8313, 0.7718, 0.5265], ["B", 0.1005, 0.7737, 0.5042], ["B", 0.797, 0.9181, 0.8101], ["O", 0.4853, 0.2423, 0.6477], ["O", 0.6961, 0.9744, 0.7964], ["O", 0.1094, 0.4337, 0.8274], ["B", 0.8201, 0.853, 0.6835], ["B", 0.6179, 0.4801, 0.8357], ["B", 0.6264, 0.9504, 0.6524], ["O", 0.4009, 0.9684, 0.7655], ["O", 0.351, 0.3858, 0.4269], ["B", 0.6021, 0.1576, 0.8812], ["O", 0.1814, 0.5452, 0.7739], ["B", 0.271, 0.4857, 0.6719], ["B", 0.46, 0.2741, 0.9204], ["B", 0.9129, 0.5718, 0.7593], ["O", 0.9356, 0.7892, 0.968], ["O", 0.7924, 0.4299, 0.4971], ["O", 0.5342, 0.3915, 0.8426], ["O", 0.9776, 0.4783, 0.7746], ["O", 0.2677, 0.1568, 0.4474], ["O", 0.5232, 0.7614, 0.9554], ["O", 0.5059, 0.7691, 0.5681], ["B", 0.802, 0.2026, 0.6259], ["B", 0.6817, 0.3669, 0.6478], ["B", 0.8277, 0.374, 0.463], ["O", 0.7341, 0.162, 0.7263], ["B", 0.9328, 0.9423, 0.5539], ["O", 0.6333, 0.6129, 0.9841], ["B", 0.195, 0.8752, 0.6524], ["O", 0.3279, 0.6205, 0.5204], ["B", 0.9209, 0.4604, 0.5877], ["B", 0.9303, 0.8637, 0.4702], ["B", 0.2448, 0.5453, 0.74], ["O", 0.4293, 0.7993, 0.7237], ["O", 0.6401, 0.1131, 0.416], ["O", 0.8108, 0.9021, 0.8497], ["O", 0.8444, 0.0161, 0.5385], ["O", 0.8797, 0.3229, 0.9076], ["O", 0.1518, 0.8505, 0.6891], ["O", 0.1086, 0.5579, 0.4293], ["O", 0.7896, 0.7581, 0.7081], ["O", 0.5448, 0.9306, 0.525], ["O", 0.0409, 0.8713, 0.4882], ["O", 0.2195, 0.7258, 0.4512], ["B", 0.5049, 0.1283, 0.634], ["O", 0.3221, 0.4189, 0.8382], ["B", 0.5246, 0.6906, 0.5983], ["O", 0.2841, 0.948, 0.4295], ["O", 0.2125, 0.4806, 0.7076], ["O", 0.9838, 0.3774, 0.5988], ["O", 0.2732, 0.822, 0.8863], ["O", 0.7496, 0.6842, 0.5343], ["O", 0.4494, 0.5624, 0.4654], ["O", 0.5598, 0.124, 0.4967], ["B", 0.2519, 0.5324, 0.9198], ["O", 0.611, 0.6162, 0.9129], ["O", 0.6078, 0.0785, 0.8509], ["O", 0.8854, 0.9009, 0.9132], ["O", 0.4639, 0.2872, 0.9605], ["O", 0.8584, 0.5541, 0.5762], ["B", 0.7172, 0.212, 0.7624], ["O", 0.1009, 0.1794, 0.9757], ["O", 0.3671, 0.931, 0.8325], ["O", 0.3479, 0.6129, 0.7374], ["O", 0.9923, 0.994, 0.9674], ["O", 0.9377, 0.3598, 0.9743], ["O", 0.6967, 0.3308, 0.6859], ["O", 0.9097, 0.4308, 0.4395], ["O", 0.6248, 0.1301, 0.9885], ["O", 0.4201, 0.0726, 0.611], ["O", 0.0633, 0.1008, 0.9103], ["B", 0.9421, 0.8993, 0.9488], ["O", 0.7305, 0.3008, 0.6174], ["B", 0.0912, 0.0725, 0.9504], ["O", 0.8346, 0.8085, 0.4877], ["O", 0.7395, 0.9157, 0.6617], ["O", 0.3514, 0.3979, 0.6625], ["B", 0.8566, 0.3698, 0.9437], ["B", 0.9052, 0.9233, 0.8744], ["B", 0.2852, 0.9216, 0.8625], ["O", 0.8386, 0.1264, 0.5969], ["O", 0.7152, 0.1843, 0.5428], ["O", 0.5297, 0.8732, 0.6502], ["O", 0.6314, 0.173, 0.7889], ["O", 0.0644, 0.6591, 0.4905], ["O", 0.3681, 0.8807, 0.9914], ["B", 0.1303, 0.6429, 0.4569], ["B", 0.2161, 0.049, 0.4369], ["O", 0.7721, 0.601, 0.6619], ["O", 0.8247, 0.2753, 0.8419], ["O", 0.7257, 0.4525, 0.8195], ["O", 0.0382, 0.9898, 0.5649], ["O", 0.2134, 0.0179, 0.8682], ["B", 0.5918, 0.6606, 0.9497], ["O", 0.5929, 0.5971, 0.8443], ["O", 0.4607, 0.7272, 0.8761], ["B", 0.5158, 0.812, 0.5308], ["O", 0.5668, 0.4578, 0.4045], ["B", 0.3738, 0.7248, 0.7504], ["O", 0.2453, 0.6613, 0.5838], ["B", 0.5539, 0.6483, 0.8784], ["B", 0.675, 0.5812, 0.638], ["B", 0.2574, 0.688, 0.5452], ["O", 0.3161, 0.8605, 0.6447], ["B", 0.5419, 0.0034, 0.4922], ["O", 0.119, 0.9092, 0.6232], ["B", 0.801, 0.2734, 0.8814], ["O", 0.6997, 0.2198, 0.8958], ["O", 0.1879, 0.7834, 0.5315], ["B", 0.7568, 0.2239, 0.6925], ["O", 0.0123, 0.9628, 0.8596], ["O", 0.0253, 0.8021, 0.7402], ["B", 0.4162, 0.9038, 0.6626], ["O", 0.1175, 0.6437, 0.9878], ["O", 0.6399, 0.6682, 0.6113], ["O", 0.9394, 0.8836, 0.6808], ["O", 0.2485, 0.5777, 0.6464], ["O", 0.7891, 0.3045, 0.774]]}, "definitions": "The barrier for holes is the channel's valence edge less the insulator's, and that for electrons is the insulator's conduction edge less the channel's. By our own rule, the glass's valence edge passes over one filled level for every 20 anions, which in oxides usually puts it 0.2 to 0.7 eV under the highest, and with nitrogen can put it further. Its conduction edge passes over up to as many empty levels that are spread over fewer than ten atoms.", "run_times": ["r²SCAN and HSE06 on the channel's crystal in our DFT code (8 atoms): 40 s on 16 vCPUs (AMD EPYC).", "melt, quench and vibrations of the glass with PET-MAD, 6 runs (130 atoms): 1,594 to 1,760 s each on 4 vCPUs (Intel Xeon).", "r²SCAN relaxation of the glass in our DFT code, 6 runs (130 atoms): 505 to 1,236 s each on 16 vCPUs (AMD EPYC, Intel Xeon).", "levels of the glass in our DFT code, once with HSE06 and twice with dielectric-dependent PBE0, 6 runs (130 atoms): 222 to 370 s each on 16 vCPUs (AMD EPYC, Intel Xeon).", "melt and quench of the insulator on the channel with PET-MAD, 10 runs (254 atoms): 621 to 2,424 s each on 16 vCPUs (AMD EPYC, Intel Xeon).", "r²SCAN relaxation of the stack in our DFT code, 10 runs (254 atoms): 143 to 361 s each on 16 vCPUs (AMD EPYC, Intel Xeon)."]}